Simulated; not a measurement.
{"series": "A radical breaks one of a surface atom's bonds (the surface: α-cristobalite SiO₂(101) with 4.9 F per nm²; the site: 1; the bond: to *O (a back bond); the atom's end groups: F₃; the atom's bonds to the solid: 1; the atom that the radical attacks: the reacting one; the earlier steps: 2 × HF)", "what_changes": "the etchant", "about": "These values are gathered from the members' own records, and the series may have further members that aren't given here. A pair of members is compared in the methods that have both. The methods disagree on it if two put it in opposite orders, each by more than any stated margin, and it's otherwise too close to tell if one is within that margin. Signs are counted likewise. A percentage is null where the mean size is within the margin. Agreement between methods doesn't show that they're right.", "quantities": [{"quantity": "the barrier from the lowest earlier minimum on the surface to the saddle, in eV", "methods_and_checks": ["Plane-wave PAW DFT on slabs in the DFT code, with no zero-point terms. A learned potential proposed the structures, r²SCAN+rVV10 converged them, and any other method is a single point on those. For five abstractions of H from silanes and germane by H or Br atoms in the gas, whose measured activation energies are 0.03 to 0.22 eV, r²SCAN+rVV10 and HSE06-D3(BJ) gave no barrier, and CCSD(T) on r²SCAN+rVV10's paths was 67% too low, so all missed our mark. The highest step of one atom's removal didn't predict the measured activation energies of eight whole etches of Si and SiO₂, and missed our mark. Three of those, all by halogens or their atoms, had a stage for which no path to a stable product was found, and the other five were off by 0.8 eV on average (about 80%). RPBE has no dispersion term, so can put a state that dispersion binds, as it does a large adsorbed molecule, far too high. The methods' agreement is therefore also counted without it. A value “on a cluster” is a hybrid's on the slab, corrected to the named method on a cluster that is cut from it, and so isn't independent of that hybrid's."], "members": [{"member": "Cl", "note": "Its own record lists a doubt.", "r²SCAN+rVV10": 1.47, "CCSD(T) on a cluster": 2.05, "HSE06-D3(BJ)": 1.66, "rev-vdW-DF2": 1.25, "RPBE": 0.87, "ωB97M-V on a cluster": 1.77}, {"member": "F", "note": "Its own record lists a doubt.", "r²SCAN+rVV10": 0.27, "CCSD(T) on a cluster": 0.67, "HSE06-D3(BJ)": 0.4, "rev-vdW-DF2": 0.02, "RPBE": 0.03, "ωB97M-V on a cluster": 0.47}, {"member": "H", "note": "Its own record lists a doubt.", "r²SCAN+rVV10": 2.06, "CCSD(T) on a cluster": 2.7, "HSE06-D3(BJ)": 2.41, "rev-vdW-DF2": 1.63, "RPBE": 1.62, "ωB97M-V on a cluster": 2.45}], "agreement": {"margin": 0.03, "all methods but CCSD(T) on a cluster and RPBE and ωB97M-V on a cluster": {"on_each_member's_sign": {"agree": 2, "disagree": 0, "too_close_to_tell": 1}, "on_each_pair's_order": {"agree": 3, "disagree": 0}}, "all methods": {"on_each_member's_sign": {"agree": 2, "disagree": 0, "too_close_to_tell": 1}, "on_each_pair's_order": {"agree": 3, "disagree": 0}}, "HSE06-D3(BJ) against r²SCAN+rVV10": {"on_each_member's_sign": {"agree": 3, "disagree": 0}, "on_each_pair's_order": {"agree": 3, "disagree": 0}, "mean_difference": 0.223, "mean_absolute_difference_as_percent_of_the_mean_size": 17.6, "mean_absolute_difference_in_changes_between_members_as_percent_of_their_mean_size": 12.3}, "rev-vdW-DF2 against r²SCAN+rVV10": {"on_each_member's_sign": {"agree": 2, "disagree": 0, "too_close_to_tell": 1}, "on_each_pair's_order": {"agree": 3, "disagree": 0}, "mean_difference": -0.3, "mean_absolute_difference_as_percent_of_the_mean_size": 23.7, "mean_absolute_difference_in_changes_between_members_as_percent_of_their_mean_size": 11.7}, "CCSD(T) on a cluster against r²SCAN+rVV10": {"on_each_member's_sign": {"agree": 3, "disagree": 0}, "on_each_pair's_order": {"agree": 3, "disagree": 0}, "mean_difference": 0.54, "mean_absolute_difference_as_percent_of_the_mean_size": 42.6, "mean_absolute_difference_in_changes_between_members_as_percent_of_their_mean_size": 13.4}, "RPBE against r²SCAN+rVV10": {"on_each_member's_sign": {"agree": 2, "disagree": 0, "too_close_to_tell": 1}, "on_each_pair's_order": {"agree": 3, "disagree": 0}, "mean_difference": -0.427, "mean_absolute_difference_as_percent_of_the_mean_size": 33.7, "mean_absolute_difference_in_changes_between_members_as_percent_of_their_mean_size": 20.1}, "ωB97M-V on a cluster against r²SCAN+rVV10": {"on_each_member's_sign": {"agree": 3, "disagree": 0}, "on_each_pair's_order": {"agree": 3, "disagree": 0}, "mean_difference": 0.297, "mean_absolute_difference_as_percent_of_the_mean_size": 23.4, "mean_absolute_difference_in_changes_between_members_as_percent_of_their_mean_size": 10.6}}}, {"quantity": "the largest rise on the whole way from the reactants to the products, any desorption included, in eV", "methods_and_checks": ["Plane-wave PAW DFT on slabs in the DFT code, with no zero-point terms. A learned potential proposed the structures, r²SCAN+rVV10 converged them, and any other method is a single point on those. For five abstractions of H from silanes and germane by H or Br atoms in the gas, whose measured activation energies are 0.03 to 0.22 eV, r²SCAN+rVV10 and HSE06-D3(BJ) gave no barrier, and CCSD(T) on r²SCAN+rVV10's paths was 67% too low, so all missed our mark. The highest step of one atom's removal didn't predict the measured activation energies of eight whole etches of Si and SiO₂, and missed our mark. Three of those, all by halogens or their atoms, had a stage for which no path to a stable product was found, and the other five were off by 0.8 eV on average (about 80%). RPBE has no dispersion term, so can put a state that dispersion binds, as it does a large adsorbed molecule, far too high. The methods' agreement is therefore also counted without it. A value “on a cluster” is a hybrid's on the slab, corrected to the named method on a cluster that is cut from it, and so isn't independent of that hybrid's."], "members": [{"member": "Cl", "note": "Its own record lists a doubt.", "r²SCAN+rVV10": 1.6, "CCSD(T) on a cluster": 2.05, "HSE06-D3(BJ)": 1.66, "rev-vdW-DF2": 1.41, "RPBE": 1.13, "ωB97M-V on a cluster": 1.77}, {"member": "F", "note": "Its own record lists a doubt.", "r²SCAN+rVV10": 0.41, "CCSD(T) on a cluster": 0.67, "HSE06-D3(BJ)": 0.4, "rev-vdW-DF2": 0.32, "RPBE": 0.07, "ωB97M-V on a cluster": 0.47}, {"member": "H", "note": "Its own record lists a doubt.", "r²SCAN+rVV10": 2.07, "CCSD(T) on a cluster": 2.7, "HSE06-D3(BJ)": 2.41, "rev-vdW-DF2": 1.71, "RPBE": 1.76, "ωB97M-V on a cluster": 2.49}], "agreement": {"margin": 0.03, "all methods but CCSD(T) on a cluster and RPBE and ωB97M-V on a cluster": {"on_each_member's_sign": {"agree": 3, "disagree": 0}, "on_each_pair's_order": {"agree": 3, "disagree": 0}}, "all methods": {"on_each_member's_sign": {"agree": 3, "disagree": 0}, "on_each_pair's_order": {"agree": 3, "disagree": 0}}, "HSE06-D3(BJ) against r²SCAN+rVV10": {"on_each_member's_sign": {"agree": 3, "disagree": 0}, "on_each_pair's_order": {"agree": 3, "disagree": 0}, "mean_difference": 0.13, "mean_absolute_difference_as_percent_of_the_mean_size": 10.0, "mean_absolute_difference_in_changes_between_members_as_percent_of_their_mean_size": 21.1}, "rev-vdW-DF2 against r²SCAN+rVV10": {"on_each_member's_sign": {"agree": 3, "disagree": 0}, "on_each_pair's_order": {"agree": 3, "disagree": 0}, "mean_difference": -0.213, "mean_absolute_difference_as_percent_of_the_mean_size": 15.7, "mean_absolute_difference_in_changes_between_members_as_percent_of_their_mean_size": 16.3}, "CCSD(T) on a cluster against r²SCAN+rVV10": {"on_each_member's_sign": {"agree": 3, "disagree": 0}, "on_each_pair's_order": {"agree": 3, "disagree": 0}, "mean_difference": 0.447, "mean_absolute_difference_as_percent_of_the_mean_size": 32.8, "mean_absolute_difference_in_changes_between_members_as_percent_of_their_mean_size": 22.3}, "RPBE against r²SCAN+rVV10": {"on_each_member's_sign": {"agree": 3, "disagree": 0}, "on_each_pair's_order": {"agree": 3, "disagree": 0}, "mean_difference": -0.373, "mean_absolute_difference_as_percent_of_the_mean_size": 27.5, "mean_absolute_difference_in_changes_between_members_as_percent_of_their_mean_size": 9.6}, "ωB97M-V on a cluster against r²SCAN+rVV10": {"on_each_member's_sign": {"agree": 3, "disagree": 0}, "on_each_pair's_order": {"agree": 3, "disagree": 0}, "mean_difference": 0.217, "mean_absolute_difference_as_percent_of_the_mean_size": 15.9, "mean_absolute_difference_in_changes_between_members_as_percent_of_their_mean_size": 21.7}}}, {"quantity": "the saddle's energy from the gas, in eV", "methods_and_checks": ["Plane-wave PAW DFT on slabs in the DFT code, with no zero-point terms. A learned potential proposed the structures, r²SCAN+rVV10 converged them, and any other method is a single point on those. For five abstractions of H from silanes and germane by H or Br atoms in the gas, whose measured activation energies are 0.03 to 0.22 eV, r²SCAN+rVV10 and HSE06-D3(BJ) gave no barrier, and CCSD(T) on r²SCAN+rVV10's paths was 67% too low, so all missed our mark. The highest step of one atom's removal didn't predict the measured activation energies of eight whole etches of Si and SiO₂, and missed our mark. Three of those, all by halogens or their atoms, had a stage for which no path to a stable product was found, and the other five were off by 0.8 eV on average (about 80%). RPBE has no dispersion term, so can put a state that dispersion binds, as it does a large adsorbed molecule, far too high. The methods' agreement is therefore also counted without it. A value “on a cluster” is a hybrid's on the slab, corrected to the named method on a cluster that is cut from it, and so isn't independent of that hybrid's."], "members": [{"member": "Cl", "note": "Its own record lists a doubt.", "r²SCAN+rVV10": 1.12, "CCSD(T) on a cluster": 1.89, "HSE06-D3(BJ)": 1.49, "rev-vdW-DF2": 0.93, "RPBE": 1.13, "ωB97M-V on a cluster": 1.59}, {"member": "F", "note": "Its own record lists a doubt.", "r²SCAN+rVV10": 0.03, "CCSD(T) on a cluster": 0.67, "HSE06-D3(BJ)": 0.36, "rev-vdW-DF2": -0.23, "RPBE": 0.07, "ωB97M-V on a cluster": 0.41}, {"member": "H", "note": "Its own record lists a doubt.", "r²SCAN+rVV10": 1.99, "CCSD(T) on a cluster": 2.7, "HSE06-D3(BJ)": 2.4, "rev-vdW-DF2": 1.58, "RPBE": 1.76, "ωB97M-V on a cluster": 2.49}], "agreement": {"margin": 0.03, "all methods but CCSD(T) on a cluster and RPBE and ωB97M-V on a cluster": {"on_each_member's_sign": {"agree": 2, "disagree": 1}, "on_each_pair's_order": {"agree": 3, "disagree": 0}}, "all methods": {"on_each_member's_sign": {"agree": 2, "disagree": 1}, "on_each_pair's_order": {"agree": 3, "disagree": 0}}, "HSE06-D3(BJ) against r²SCAN+rVV10": {"on_each_member's_sign": {"agree": 2, "disagree": 0, "too_close_to_tell": 1}, "on_each_pair's_order": {"agree": 3, "disagree": 0}, "mean_difference": 0.37, "mean_absolute_difference_as_percent_of_the_mean_size": 35.4, "mean_absolute_difference_in_changes_between_members_as_percent_of_their_mean_size": 4.1}, "rev-vdW-DF2 against r²SCAN+rVV10": {"on_each_member's_sign": {"agree": 2, "disagree": 0, "too_close_to_tell": 1}, "on_each_pair's_order": {"agree": 3, "disagree": 0}, "mean_difference": -0.287, "mean_absolute_difference_as_percent_of_the_mean_size": 27.4, "mean_absolute_difference_in_changes_between_members_as_percent_of_their_mean_size": 11.2}, "CCSD(T) on a cluster against r²SCAN+rVV10": {"on_each_member's_sign": {"agree": 2, "disagree": 0, "too_close_to_tell": 1}, "on_each_pair's_order": {"agree": 3, "disagree": 0}, "mean_difference": 0.707, "mean_absolute_difference_as_percent_of_the_mean_size": 67.5, "mean_absolute_difference_in_changes_between_members_as_percent_of_their_mean_size": 6.6}, "RPBE against r²SCAN+rVV10": {"on_each_member's_sign": {"agree": 2, "disagree": 0, "too_close_to_tell": 1}, "on_each_pair's_order": {"agree": 3, "disagree": 0}, "mean_difference": -0.06, "mean_absolute_difference_as_percent_of_the_mean_size": 8.9, "mean_absolute_difference_in_changes_between_members_as_percent_of_their_mean_size": 13.8}, "ωB97M-V on a cluster against r²SCAN+rVV10": {"on_each_member's_sign": {"agree": 2, "disagree": 0, "too_close_to_tell": 1}, "on_each_pair's_order": {"agree": 3, "disagree": 0}, "mean_difference": 0.45, "mean_absolute_difference_as_percent_of_the_mean_size": 43.0, "mean_absolute_difference_in_changes_between_members_as_percent_of_their_mean_size": 6.1}}}, {"quantity": "the adsorption energy, in eV", "methods_and_checks": ["Plane-wave PAW DFT on slabs in the DFT code, with no zero-point terms. A learned potential proposed the structures, r²SCAN+rVV10 converged them, and any other method is a single point on those. For five abstractions of H from silanes and germane by H or Br atoms in the gas, whose measured activation energies are 0.03 to 0.22 eV, r²SCAN+rVV10 and HSE06-D3(BJ) gave no barrier, and CCSD(T) on r²SCAN+rVV10's paths was 67% too low, so all missed our mark. The highest step of one atom's removal didn't predict the measured activation energies of eight whole etches of Si and SiO₂, and missed our mark. Three of those, all by halogens or their atoms, had a stage for which no path to a stable product was found, and the other five were off by 0.8 eV on average (about 80%). RPBE has no dispersion term, so can put a state that dispersion binds, as it does a large adsorbed molecule, far too high. The methods' agreement is therefore also counted without it. A value “on a cluster” is a hybrid's on the slab, corrected to the named method on a cluster that is cut from it, and so isn't independent of that hybrid's."], "members": [{"member": "Cl", "note": "Its own record lists a doubt.", "r²SCAN+rVV10": -0.35, "CCSD(T) on a cluster": -0.16, "HSE06-D3(BJ)": -0.17, "rev-vdW-DF2": -0.33, "RPBE": 0.25, "ωB97M-V on a cluster": -0.18}, {"member": "F", "note": "Its own record lists a doubt.", "r²SCAN+rVV10": -0.23, "CCSD(T) on a cluster": -0.01, "HSE06-D3(BJ)": -0.04, "rev-vdW-DF2": -0.25, "RPBE": 0.04, "ωB97M-V on a cluster": -0.06}, {"member": "H", "note": "Its own record lists a doubt.", "r²SCAN+rVV10": -0.07, "CCSD(T) on a cluster": 0.0, "HSE06-D3(BJ)": -0.01, "rev-vdW-DF2": -0.05, "RPBE": 0.14, "ωB97M-V on a cluster": 0.03}], "agreement": {"margin": 0.03, "all methods but CCSD(T) on a cluster and RPBE and ωB97M-V on a cluster": {"on_each_member's_sign": {"agree": 2, "disagree": 0, "too_close_to_tell": 1}, "on_each_pair's_order": {"agree": 2, "disagree": 0, "too_close_to_tell": 1}}, "all methods": {"on_each_member's_sign": {"agree": 0, "disagree": 3}, "on_each_pair's_order": {"agree": 0, "disagree": 2, "too_close_to_tell": 1}}, "HSE06-D3(BJ) against r²SCAN+rVV10": {"on_each_member's_sign": {"agree": 2, "disagree": 0, "too_close_to_tell": 1}, "on_each_pair's_order": {"agree": 2, "disagree": 0, "too_close_to_tell": 1}, "mean_difference": 0.143, "mean_absolute_difference_as_percent_of_the_mean_size": 66.2, "mean_absolute_difference_in_changes_between_members_as_percent_of_their_mean_size": 46.4}, "rev-vdW-DF2 against r²SCAN+rVV10": {"on_each_member's_sign": {"agree": 3, "disagree": 0}, "on_each_pair's_order": {"agree": 3, "disagree": 0}, "mean_difference": 0.00667, "mean_absolute_difference_as_percent_of_the_mean_size": 9.2, "mean_absolute_difference_in_changes_between_members_as_percent_of_their_mean_size": 14.3}, "CCSD(T) on a cluster against r²SCAN+rVV10": {"on_each_member's_sign": {"agree": 1, "disagree": 0, "too_close_to_tell": 2}, "on_each_pair's_order": {"agree": 2, "disagree": 0, "too_close_to_tell": 1}, "mean_difference": 0.16, "mean_absolute_difference_as_percent_of_the_mean_size": 73.8, "mean_absolute_difference_in_changes_between_members_as_percent_of_their_mean_size": 53.6}, "RPBE against r²SCAN+rVV10": {"on_each_member's_sign": {"agree": 0, "disagree": 3}, "on_each_pair's_order": {"agree": 1, "disagree": 2}, "mean_difference": 0.36, "mean_absolute_difference_as_percent_of_the_mean_size": 166.2, "mean_absolute_difference_in_changes_between_members_as_percent_of_their_mean_size": 139.3}, "ωB97M-V on a cluster against r²SCAN+rVV10": {"on_each_member's_sign": {"agree": 2, "disagree": 0, "too_close_to_tell": 1}, "on_each_pair's_order": {"agree": 3, "disagree": 0}, "mean_difference": 0.147, "mean_absolute_difference_as_percent_of_the_mean_size": 67.7, "mean_absolute_difference_in_changes_between_members_as_percent_of_their_mean_size": 25.0}}}, {"quantity": "the reaction energy, in eV", "methods_and_checks": ["Plane-wave PAW DFT on slabs in the DFT code, with no zero-point terms. A learned potential proposed the structures, r²SCAN+rVV10 converged them, and any other method is a single point on those. For five abstractions of H from silanes and germane by H or Br atoms in the gas, whose measured activation energies are 0.03 to 0.22 eV, r²SCAN+rVV10 and HSE06-D3(BJ) gave no barrier, and CCSD(T) on r²SCAN+rVV10's paths was 67% too low, so all missed our mark. The highest step of one atom's removal didn't predict the measured activation energies of eight whole etches of Si and SiO₂, and missed our mark. Three of those, all by halogens or their atoms, had a stage for which no path to a stable product was found, and the other five were off by 0.8 eV on average (about 80%). RPBE has no dispersion term, so can put a state that dispersion binds, as it does a large adsorbed molecule, far too high. The methods' agreement is therefore also counted without it. A value “on a cluster” is a hybrid's on the slab, corrected to the named method on a cluster that is cut from it, and so isn't independent of that hybrid's."], "members": [{"member": "Cl", "note": "Its own record lists a doubt.", "r²SCAN+rVV10": 1.24, "CCSD(T) on a cluster": 1.64, "HSE06-D3(BJ)": 1.35, "rev-vdW-DF2": 1.09, "RPBE": 0.56, "ωB97M-V on a cluster": 1.44}, {"member": "F", "note": "Its own record lists a doubt.", "r²SCAN+rVV10": -0.72, "CCSD(T) on a cluster": -0.48, "HSE06-D3(BJ)": -0.53, "rev-vdW-DF2": -1.04, "RPBE": -1.38, "ωB97M-V on a cluster": -0.52}, {"member": "H", "note": "Its own record lists a doubt.", "r²SCAN+rVV10": 2.0, "CCSD(T) on a cluster": 2.21, "HSE06-D3(BJ)": 2.08, "rev-vdW-DF2": 1.66, "RPBE": 1.11, "ωB97M-V on a cluster": 2.11}], "agreement": {"margin": 0.03, "all methods but CCSD(T) on a cluster and RPBE and ωB97M-V on a cluster": {"on_each_member's_sign": {"agree": 3, "disagree": 0}, "on_each_pair's_order": {"agree": 3, "disagree": 0}}, "all methods": {"on_each_member's_sign": {"agree": 3, "disagree": 0}, "on_each_pair's_order": {"agree": 3, "disagree": 0}}, "HSE06-D3(BJ) against r²SCAN+rVV10": {"on_each_member's_sign": {"agree": 3, "disagree": 0}, "on_each_pair's_order": {"agree": 3, "disagree": 0}, "mean_difference": 0.127, "mean_absolute_difference_as_percent_of_the_mean_size": 9.6, "mean_absolute_difference_in_changes_between_members_as_percent_of_their_mean_size": 4.0}, "rev-vdW-DF2 against r²SCAN+rVV10": {"on_each_member's_sign": {"agree": 3, "disagree": 0}, "on_each_pair's_order": {"agree": 3, "disagree": 0}, "mean_difference": -0.27, "mean_absolute_difference_as_percent_of_the_mean_size": 20.5, "mean_absolute_difference_in_changes_between_members_as_percent_of_their_mean_size": 7.0}, "CCSD(T) on a cluster against r²SCAN+rVV10": {"on_each_member's_sign": {"agree": 3, "disagree": 0}, "on_each_pair's_order": {"agree": 3, "disagree": 0}, "mean_difference": 0.283, "mean_absolute_difference_as_percent_of_the_mean_size": 21.5, "mean_absolute_difference_in_changes_between_members_as_percent_of_their_mean_size": 7.0}, "RPBE against r²SCAN+rVV10": {"on_each_member's_sign": {"agree": 3, "disagree": 0}, "on_each_pair's_order": {"agree": 3, "disagree": 0}, "mean_difference": -0.743, "mean_absolute_difference_as_percent_of_the_mean_size": 56.3, "mean_absolute_difference_in_changes_between_members_as_percent_of_their_mean_size": 8.5}, "ωB97M-V on a cluster against r²SCAN+rVV10": {"on_each_member's_sign": {"agree": 3, "disagree": 0}, "on_each_pair's_order": {"agree": 3, "disagree": 0}, "mean_difference": 0.17, "mean_absolute_difference_as_percent_of_the_mean_size": 12.9, "mean_absolute_difference_in_changes_between_members_as_percent_of_their_mean_size": 3.3}}}]}